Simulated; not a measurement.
{"formula": "CdP2", "space_group": "Pna2_1", "property": "Raman spectrum", "method": {"name": "harmonic modes at Γ, from force constants, Born charges and Raman tensors by perturbation theory in r²SCAN, with Placzek's formula for a powder's areas at 532 nm and 300 K, off resonance", "program": "The DFT code, with our own scripts for the modes, their symmetries and their areas", "known_error": "In our tests on 40 insulators, half of 110 measured Raman lines were met within 1.4%, and nine in ten within 7%; the line of largest area was the one that is measured strongest in 8 of 10 crystals (whose spectra we took from memory), and no efficiency was set against a measured one."}, "notes": ["Strongest means of largest area. Widths aren't calculated, and a narrow line may stand taller.", "Polar modes are given at their transverse frequencies, with only the Raman area that is scattered near those. Their longitudinal and oblique waves scatter at other frequencies, and are left out of the lines, the total and the shares.", "Stability away from Γ wasn't calculated.", "The remaining notes are on the crystal's structure and ground state.", "The gap in r²SCAN is typically 20 to 30% too narrow, by our tests."], "caution": "Some of these results are doubtful; see the notes after them.", "values": {"lines_allowed_by_symmetry": 33, "strongest_line_cm-1": 452, "strongest_line_percent_of_area": 14, "strongest_line_efficiency_1e-9_per_cm_per_sr": 340, "total_efficiency_1e-9_per_cm_per_sr": 2400, "lines": [{"frequency_cm-1": 57, "symmetry": "A2", "area_percent_of_strongest": 8, "kinetic_energy_and_motion": "Cd 76%, P 24%"}, {"frequency_cm-1": 89, "symmetry": "A1", "area_percent_of_strongest": 58, "kinetic_energy_and_motion": "Cd 91%"}, {"frequency_cm-1": 127, "symmetry": "A1", "area_percent_of_strongest": 41, "kinetic_energy_and_motion": "P 75%, Cd 25%"}, {"frequency_cm-1": 294, "symmetry": "A1", "area_percent_of_strongest": 46, "kinetic_energy_and_motion": "P 94%"}, {"frequency_cm-1": 302, "symmetry": "B2", "area_percent_of_strongest": 57, "kinetic_energy_and_motion": "P 93%"}, {"frequency_cm-1": 326, "symmetry": "A1", "area_percent_of_strongest": 55, "kinetic_energy_and_motion": "P 91%"}, {"frequency_cm-1": 410, "symmetry": "A1", "area_percent_of_strongest": 51, "kinetic_energy_and_motion": "P 100%; stretches P–P"}, {"frequency_cm-1": 452, "symmetry": "A1", "area_percent_of_strongest": 100, "kinetic_energy_and_motion": "P 100%; stretches P–P"}, {"frequency_cm-1": 453, "symmetry": "A2", "area_percent_of_strongest": 37, "kinetic_energy_and_motion": "P 100%; stretches P–P"}, {"frequency_cm-1": 464, "symmetry": "B2", "area_percent_of_strongest": 32, "kinetic_energy_and_motion": "P 100%; stretches P–P"}], "other_lines_cm-1": [59, 74, 77, 77, 82, 82, 104, 133, 176, 182, 198, 198, 242, 244, 293, 302, 311, 312, 326, 411, 443, 445, 461], "optical_modes_by_where_symmetry_allows_them": {"Raman": "9A2", "Raman and infrared": "8A1 + 8B1 + 8B2"}, "mean_electronic_permittivity": 8.77}, "measured": ["Measured on CdP2 (tetragonal): electronic permittivity 7.7 (single crystal, along c, 300 K, infrared reflectivity oscillator fit).", "Measured on CdP2 (tetragonal): electronic permittivity 8.1 (single crystal, in the basal plane, 300 K, infrared reflectivity oscillator fit)."], "structure": {"cell": {"a": 9.932, "b": 5.434, "c": 5.202}, "sites": [["Cd", "4a", 0.1521, 0.101, 0], ["P", "4a", 0.0065, 0.7259, 0.1488], ["P", "4a", 0.1201, 0.441, 0.3456]], "relaxed_in": "r²SCAN", "starting_structure": "a measured one from the Crystallography Open Database"}, "ground_state": {"method": "r²SCAN", "program": "dft", "energy_above_hull_meV_per_atom": 0, "magnetic_order": "none"}, "notes_on_the_results": {"notes": ["Of the 33 lines, 10 are described in full. What is described has about 68% of the area, and takes in the 8 strongest.", "With a least direct gap of only 1.92 eV in r²SCAN, the Raman strengths are rough, and in our test a gap of 1.2 eV gave ZnO the wrong strongest line. They grow fast as a gap narrows, so any error in the gap shows in them, and a laser of 2.33 eV that is near the real gap, or above it, gives other strengths, by resonance."]}, "run_times": {"this_property": ["r²SCAN DFPT Γ-point phonons, permittivity and Born charges with their ground state (12 atoms, 75 k-points, 144-point k-mesh for the field's response in a reduced basis): 3.1 min on 16 vCPUs (AMD EPYC).", "r²SCAN DFPT Raman tensors and χ⁽²⁾ with their ground state (12 atoms, 75 k-points, 600-point k-mesh for the field's response in a reduced basis): 40 min on 16 vCPUs (AMD EPYC).", "Together these used 11 vCPU-hours."]}}